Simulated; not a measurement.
{"formula": "BaSrGa2Si2", "space_group": "P6_3/mmc", "property": "relaxed structure and formation energy", "method": {"name": "r²SCAN", "program": "dft", "known_error": "On alloys and other crystals with few anions or none in our tests, it missed measured formation enthalpies by 0.05 eV per atom and volumes by 1.5% on average. Its competing phases and elements may have used any of our builds. Put on one zero, their energies agreed within 0.13 meV per atom in nine of ten, but about one magnetic run in fifty ended in another state."}, "notes": ["A learned potential took the relaxation's first steps, and DFT finished it. No distortion of lower symmetry was looked for, except any that an order of spins or orbitals brings, so the crystal may be unstable against one.", "The hull is built from a list of measured and predicted phases of these elements, in the same method. Most of those were relaxed by a learned potential and then loosely by DFT, which in a few left the potential's cell as it was.", "The states at the Fermi level are averaged over about 0.1 eV."], "values": {"formation_energy_eV_per_atom": -0.555, "energy_above_hull_meV_per_atom": 1, "cohesive_energy_eV_per_atom": 3.7, "band_gap_eV": 0.0, "states_at_fermi_level_per_eV_per_atom": 0.37, "unenhanced_sommerfeld_coefficient_mJ_per_K2_per_mol_of_atoms": 0.87, "density_g_per_cm3": 4.61, "volume_Å3_per_atom": 25.27, "magnetic_order": "none", "dimensions_of_bonding": 3, "is_polar": false, "nearest_neighbours_Å": {"Ga–Si": 2.43, "Sr–Ga": 3.36, "Ba–Si": 3.52}, "neighbours": {"Ba": "6 Si at 3.52 Å, 6 Ga at 3.58 Å and 6 Ba at 4.20 Å", "Sr": "6 Ga at 3.36 Å and 6 Si at 3.42 Å", "Ga": "3 Si at 2.43 Å, 3 Sr at 3.36 Å and 3 Ba at 3.58 Å", "Si": "3 Ga at 2.43 Å, 3 Sr at 3.42 Å and 3 Ba at 3.52 Å"}, "lowest_mixture_of_other_formulas": [{"formula": "Sr2Ga3Si", "space_group": "Fmmm", "share_of_atoms": 0.5, "formation_energy_eV_per_atom": -0.607, "structure_is_from": "OQMD"}, {"formula": "BaSi2", "space_group": "Pnma", "share_of_atoms": 0.25, "formation_energy_eV_per_atom": -0.456, "structure_is_from": "the Materials Project"}, {"formula": "BaGaSi", "space_group": "P-6m2", "share_of_atoms": 0.25, "formation_energy_eV_per_atom": -0.555, "structure_is_from": "the Materials Project"}], "energy_above_that_mixture_meV_per_atom": 1}, "structure": {"cell": {"a": 4.202, "c": 19.836}, "sites": [["Ba", "2a", 0, 0, 0], ["Sr", "2b", 0, 0, 0.25], ["Ga", "4f", "1/3", "2/3", 0.1325], ["Si", "4f", "1/3", "2/3", 0.6287]], "relaxed_in": "r²SCAN", "before_relaxation": {"source": "a calculated one from the Open Quantum Materials Database", "space_group": "P6_3/mmc", "cell": {"a": 4.245, "c": 19.779}, "sites": [["Ba", "2a", 0, 0, 0], ["Sr", "2b", 0, 0, 0.25], ["Ga", "4f", "1/3", "2/3", 0.1331], ["Si", "4f", "1/3", "2/3", 0.6276]]}}, "notes_on_the_results": {"notes": ["The formation energy is relative to bcc Ba, fcc Sr (ferromagnetic in r²SCAN, unlike the real metal; the moments lower that metal by about 8 meV per Sr atom), α-Ga and diamond Si.", "No moments survive from a start with parallel spins."]}, "run_times": {"relaxation_and_ground_state": ["The learned potential PET-MAD, first guess at the structure, which DFT may not use (12 atoms): 16 s on 4 vCPUs (AMD EPYC).", "r²SCAN single point, 4 runs (12 atoms): from 12 s (162 k-points, light settings) to 17 s (72 k-points, spin-polarised) on 4 vCPUs (AMD EPYC), summing to 59 s.", "r²SCAN relaxation (12 atoms, 162 k-points, 4 steps): 10 s on 16 vCPUs (AMD EPYC).", "r²SCAN single point with band energies (12 atoms, 200 k-points, bands at 96 k-points): 11 s on 16 vCPUs (AMD EPYC).", "Together these used 11 vCPU-minutes."]}}